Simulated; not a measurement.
{"formula": "La4IrPtI2", "space_group": "P2/m", "property": "Bader charges", "method": {"name": "r²SCAN+rVV10, with Bader's analysis of the density", "program": "our DFT code", "known_error": "In our tests on over 100 crystals, our DFT code's and VASP's mean charges of an element differed by 0.01 e in the median, and by about 0.3 e at most, in perchlorates, where our DFT code's match a calculation with all the electrons."}, "notes": ["A Bader charge is not an oxidation state: in a salt it's usually smaller, and in an alloy it also counts how the atoms share the space.", "Our own script averages the atoms' charges, and gives any maximum of the density on a bond between two like atoms of a non-metal or metalloid to those atoms.", "Electrons between the atoms, as in an electride, count as an atom's unless the density has a maximum there.", "The values leave out spin–orbit coupling."], "structure": {"cell": {"a": 7.352, "b": 4.282, "c": 8.509, "beta": 106.61}, "sites": [["La", "2m", 0.2617, 0, 0.8123], ["La", "2n", 0.2255, 0.5, 0.1878], ["Ir", "1a", 0, 0, 0], ["Pt", "1e", 0.5, 0.5, 0], ["I", "1f", 0, 0.5, 0.5], ["I", "1g", 0.5, 0, 0.5]], "relaxed_in": "r²SCAN+rVV10", "starting_structure": "a calculated one from the Alexandria database"}, "values": {"mean_charges_e": {"La": 1.45, "Ir": -2.13, "Pt": -2.02, "I": -0.82}, "mean_basin_volumes_Å3": {"La": 24.6, "Ir": 34.5, "Pt": 35.2, "I": 44.4}}, "ground_state": {"method": "r²SCAN+rVV10", "program": "our DFT code", "energy_above_hull_meV_per_atom": 0, "magnetic_order": "none"}, "run_times": {"this_property": ["Our DFT code, r²SCAN+rVV10 single point with Bader charges (8 atoms, 336 k-points): 24 s on 16 vCPUs (Intel Xeon)."]}}